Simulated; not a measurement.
{"formula": "Mg4PdSn", "space_group": "C2/c", "property": "relaxed structure and formation energy", "method": {"name": "r²SCAN", "program": "dft", "known_error": "On alloys and other crystals with few anions or none in our tests, it missed measured formation enthalpies by 0.05 eV per atom and volumes by 1.5% on average. Its competing phases and elements may have used any of our builds. Put on one zero, their energies agreed within 0.13 meV per atom in nine of ten, but about one magnetic run in fifty ended in another state."}, "notes": ["A learned potential took the relaxation's first steps, and DFT finished it. No distortion of lower symmetry was looked for, except any that an order of spins or orbitals brings, so the crystal may be unstable against one.", "The values with spin–orbit coupling rest on a further run, with no atom moved. All the others leave it out.", "The hull is built from a list of measured and predicted phases of these elements, in the same method. Most of those were relaxed by a learned potential and then loosely by DFT, which in a few left the potential's cell as it was.", "In our tests the cohesive energies of 22 transition metals missed by 0.4 eV per atom on average, and a compound carries its elements' errors in proportion.", "The states at the Fermi level are averaged over about 0.1 eV.", "A label such as Mg1 counts that element's sites, in the structure's order.", "The formation energy is relative to hcp Mg, fcc Pd (ferromagnetic in r²SCAN, unlike the real metal; the moments lower that metal by about 10 meV per Pd atom) and grey Sn.", "Our list of phases has no other structure of this formula, so none was compared.", "r²SCAN puts grey tin, the reference for Sn, about 0.1 eV per atom too far below white tin, the metal (against the real difference in Mehl et al., arXiv:2010.07168). So a metal's formation energy can be about 0.1 eV too high for each Sn atom, as our fit to measured intermetallics also finds, with a wide scatter. That changes its energy above the hull only where elemental Sn is a competing phase."], "values": {"formation_energy_eV_per_atom": -0.325, "energy_above_hull_meV_per_atom": 69, "cohesive_energy_eV_per_atom": 2.69, "band_gap_eV": 0.0, "states_at_fermi_level_per_eV_per_atom": 0.33, "unenhanced_sommerfeld_coefficient_mJ_per_K2_per_mol_of_atoms": 0.79, "density_g_per_cm3": 4.1, "volume_Å3_per_atom": 21.77, "magnetic_order": "none", "formation_energy_with_spin_orbit_eV_per_atom": -0.325, "band_gap_with_spin_orbit_eV": 0.0, "states_at_fermi_level_with_spin_orbit_per_eV_per_atom": 0.33, "dimensions_of_bonding": 3, "is_polar": false, "nearest_neighbours_Å": {"Mg–Pd": 2.64, "Mg–Sn": 2.98}, "neighbours": {"Mg1": "2 Pd at 2.64 and 2.71 Å, 2 Sn at 2.98 and 3.01 Å and 7 Mg at 3.18 to 3.39 Å", "Mg2": "2 Pd at 2.72 and 2.74 Å (61° apart), 3 Sn (1 at 3.04, 1 at 3.20 and 1 at 3.33 Å) and 7 Mg at 3.18 to 3.39 Å", "Pd": "8 Mg at 2.64 to 2.74 Å and 2 Pd at 2.77 Å", "Sn": "10 Mg at 2.98 to 3.33 Å"}, "lowest_mixture_of_other_formulas": [{"formula": "Mg2Pd", "space_group": "Fd-3m", "share_of_atoms": 0.5, "formation_energy_eV_per_atom": -0.528, "structure_is_from": "the Materials Project"}, {"formula": "Mg2Sn", "space_group": "Fm-3m", "share_of_atoms": 0.5, "formation_energy_eV_per_atom": -0.26, "structure_is_from": "the Materials Project"}], "energy_above_that_mixture_meV_per_atom": 69}, "structure": {"cell": {"a": 7.946, "b": 12.567, "c": 5.532, "beta": 108.95}, "sites": [["Mg", "8f", 0.1059, 0.1708, 0.0489], ["Mg", "8f", 0.2137, 0.4239, 0.3637], ["Pd", "4e", 0, 0.0036, 0.25], ["Sn", "4e", 0, 0.6291, 0.25]], "relaxed_in": "r²SCAN", "before_relaxation": {"source": "a calculated one from the Alexandria database", "space_group": "C2/c", "cell": {"a": 8.064, "b": 12.38, "c": 5.611, "beta": 109.87}, "sites": [["Mg", "8f", 0.1069, 0.1741, 0.0562], ["Mg", "8f", 0.2169, 0.4165, 0.361], ["Pd", "4e", 0, 0.0021, 0.25], ["Sn", "4e", 0, 0.6222, 0.25]]}}, "notes_on_the_results": {"notes": ["The relaxed crystal is itself among the listed phases, one from Alexandria.", "No moments survive from a start with parallel spins."]}, "run_times": {"relaxation_and_ground_state": ["The learned potential PET-MAD, first guess at the structure, which DFT may not use (12 atoms): 14 s on 4 vCPUs (AMD EPYC).", "r²SCAN single point, 2 runs (12 atoms): 14 s (135 k-points, light settings) and 20 s (36 k-points, spin-polarised) on 4 vCPUs (AMD EPYC).", "r²SCAN single point, 2 runs (12 atoms): 9 s (135 k-points, spin-polarised, light settings) and 12 s (384 k-points) on 16 vCPUs (AMD EPYC).", "r²SCAN relaxation, 2 runs (12 atoms, 6 steps): 13 s (175 k-points) and 38 s (384 k-points) on 16 vCPUs (AMD EPYC).", "r²SCAN single point with band energies (12 atoms, 200 k-points, bands at 286 k-points): 15 s on 16 vCPUs (AMD EPYC).", "r²SCAN single point with density of states (12 atoms, 80 k-points, 640-point k-mesh for the density of states): 12 s on 16 vCPUs (AMD EPYC).", "r²SCAN+SOC single point with density of states (12 atoms, 80 k-points, 640-point k-mesh for the density of states): 47 s on 16 vCPUs (AMD EPYC).", "Together these used 42 vCPU-minutes."]}}